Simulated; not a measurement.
{"formula": "CuTe2Se2", "space_group": "C2/c", "property": "Bader charges", "method": {"name": "r²SCAN+rVV10, with Bader's analysis of the density", "program": "our DFT code", "known_error": "In our tests on over 100 crystals, our DFT code's and VASP's mean charges of an element differed by 0.01 e in the median, and by about 0.3 e at most, in perchlorates, where our DFT code's match a calculation with all the electrons."}, "notes": ["A Bader charge is not an oxidation state: in a salt it's usually smaller, and in an alloy it also counts how the atoms share the space.", "Our own script averages the atoms' charges, and gives any maximum of the density on a bond between two like atoms of a non-metal or metalloid to those atoms.", "Electrons between the atoms, as in an electride, count as an atom's unless the density has a maximum there.", "The values leave out spin–orbit coupling."], "structure": {"cell": {"a": 11.485, "b": 5.239, "c": 8.624, "beta": 89.12}, "sites": [["Cu", "4e", 0, 0.1484, 0.25], ["Te", "8f", 0.1156, 0.453, 0.0715], ["Se", "8f", 0.1441, 0.1481, 0.8272]], "relaxed_in": "r²SCAN+rVV10", "starting_structure": "a calculated one from the Alexandria database"}, "values": {"mean_charges_e": {"Cu": 0.33, "Te": 0.29, "Se": -0.45}, "mean_basin_volumes_Å3": {"Cu": 15.2, "Te": 29.4, "Se": 27.9}}, "ground_state": {"method": "r²SCAN+rVV10", "program": "our DFT code", "energy_above_hull_meV_per_atom": 78, "magnetic_order": "none"}, "run_times": {"this_property": ["Our DFT code, r²SCAN+rVV10 single point with Bader charges (10 atoms, 360 k-points): 18 s on 16 vCPUs (AMD EPYC)."]}}